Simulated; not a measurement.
{"formula": "LiTlBaCl4", "space_group": "P2_1/m", "property": "Bader charges", "method": {"name": "r²SCAN+rVV10, with Bader's analysis of the density", "program": "our DFT code", "known_error": "In our tests on over 100 crystals, our DFT code's and VASP's mean charges of an element differed by 0.01 e in the median, and by about 0.3 e at most, in perchlorates, where our DFT code's match a calculation with all the electrons."}, "notes": ["A Bader charge is not an oxidation state: in a salt it's usually smaller, and in an alloy it also counts how the atoms share the space.", "Our own script averages the atoms' charges, and gives any maximum of the density on a bond between two like atoms of a non-metal or metalloid to those atoms.", "The values leave out spin–orbit coupling.", "The remaining notes are on the crystal's structure and ground state.", "Without spin–orbit coupling, the gap in r²SCAN+rVV10 of a halide of Tl or Pb is typically about 10% too narrow.", "With spin–orbit coupling a gap in r²SCAN+rVV10 is usually too narrow, so it needn't be nearer the real one than the gap without."], "structure": {"cell": {"a": 6.939, "b": 6.779, "c": 8.694, "beta": 108.72}, "sites": [["Li", "2e", 0.2057, 0.25, 0.2839], ["Tl", "2e", 0.7196, 0.25, 0.9339], ["Ba", "2e", 0.7688, 0.25, 0.4486], ["Cl", "2e", 0.3903, 0.25, 0.5641], ["Cl", "2e", 0.4163, 0.25, 0.1292], ["Cl", "4f", 0.0193, 0.0042, 0.7481]], "relaxed_in": "r²SCAN+rVV10", "starting_structure": "a calculated one from the Alexandria database"}, "values": {"mean_charges_e": {"Li": 0.89, "Tl": 0.77, "Ba": 1.6, "Cl": -0.81}, "mean_basin_volumes_Å3": {"Li": 3.3, "Tl": 32.0, "Ba": 26.2, "Cl": 33.0}}, "ground_state": {"method": "r²SCAN+rVV10", "program": "our DFT code", "energy_above_hull_meV_per_atom": 62, "magnetic_order": "none"}, "run_times": {"this_property": ["Our DFT code, r²SCAN+rVV10 single point with Bader charges (14 atoms, 96 k-points): 7 s on 16 vCPUs (AMD EPYC)."]}}